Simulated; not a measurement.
{"material": "amorphous SiO₂/largely crystalline HfO₂ with an oxide layer of 75% Ho and 25% U", "family": "dipole layers between amorphous silica and largely crystalline hafnia", "design": {"dopant": "U", "codopant": "Ho", "share": 75}, "added_cations_1e14_per_cm2": {"Ho": 5.44, "U": 1.81}, "method": "Learned potentials made this structure. NEP89 quenched the two films, and PET-MAD relaxed them, and then, with every mass set to 25 u, melted the middle of the stack at 5000 K, held it at 3200 K for 4.5 ps, cooled it to 1400 K in 9 ps and then to 100 K, and relaxed it. r²SCAN in our DFT code at 500 eV (PAW, Γ point, dipole correction) then relaxed it for up to 12 steps, towards 0.12 eV/Å. Atoms tagged 0 stayed where the potentials put them, and those tagged 2 moved as one body. The undoped stacks' and crystalline oxides' values were calculated beforehand in our DFT code, with the same PAW files. A threshold shift is the vacuum step of a blank, which is the same stack with a layer of HfO₂, less this stack's. The learned potential is poor for open 4f shells, so it melted Y in place of Ho, and only the DFT relaxation tells the two apart. There Ho is trivalent, with its 4f electrons held in the core, so their levels are left out of the gap.", "check_against_measurements": "This method missed its check: for six elements, differences between mean shifts were 0.32 V off, where 0.25 was allowed and predicting no change gives 0.44. That supports a large change's direction, and not its size. The other quantities are unchecked. No measured shift was compared for Ho. No measured shift was compared for U.", "limits": "There is no silicon channel, gate metal or fixed charge, and the layer was put at the interface by hand. The potentials have no explicit long-range electrostatics. PET-MAD's energies favour large dipoles more than r²SCAN's do, so it probably exaggerates differences between layers. The slab's free faces can set its gap. The melt's height is fixed by an assumed volume for each oxide, which the added thickness mostly repeats.", "note": "This is one small glass. Its step scatters from glass to glass by 0.6 to 1.2 V, depending on the layer, so only the mean of many is a prediction. A state's shares are as our DFT code divides it among the atoms, and another division would give other shares.", "caution": "Some of these results are doubtful; see the notes after them.", "zero_of_the_shifts": "The blank only adds HfO₂ to HfO₂, which should shift nothing, yet its vacuum step lies 0.26 ± 0.05 V from that of the stack with no layer, for an unknown cause. So the zero of these shifts is unsure by about that much, and those from the blank were mostly more negative than the measured ones. This layer's mean shift is negative from the blank and positive from the stack with no layer, so the calculation doesn't show which way it moves a threshold.", "threshold_shift_of_all_cells_V": {"mean": -0.225, "standard_error": 0.073, "cells": 126, "mean_from_the_stack_with_no_layer": 0.042}, "r2SCAN": {"vacuum_step_hafnia_less_silica_eV": 0.338, "slab_gap_eV": 0.78, "highest_filled_state_shares": {"O": 0.96, "Si": 0.0, "Hf": 0.04, "Ho": 0.0, "U": 0.0}, "lowest_empty_state_shares": {"O": 0.11, "Si": 0.0, "Hf": 0.0, "Ho": 0.0, "U": 0.88}, "threshold_shift_V": -2.244, "largest_force_left_eV_per_angstrom": 0.086, "dopants": {"Ho": {"effective_coordination_number": 5.39, "oxygen_bond_angstrom": 2.259, "share_of_its_oxygens_on_Si": 0.46, "share_of_its_oxygens_on_Hf": 0.62}, "U": {"effective_coordination_number": 5.01, "oxygen_bond_angstrom": 2.066, "share_of_its_oxygens_on_Si": 0.36, "share_of_its_oxygens_on_Hf": 0.64}}, "Si_O_Si_bridges": 40, "oxygens_on_one_Si": 15, "O_O_bonds": 0}, "structure_from_the_learned_potentials": {"cell_angstrom": [10.5, 10.5, 30.0], "elements": "O O O O O Si O Si O O O O Si O Si O Si O Si O O O O Si O Si Si Si O Si O O O Si O Si Si O Si Si O O Si O O Si O Si O O O O O O O Si Si O O O O Si O O O O O O Si O O Si O Hf O O O O Hf Hf O O Hf O O Hf O O Hf O Hf O O O O O Hf O Hf O O O O O O O Hf O O O Hf Hf Hf O O Hf O Hf Hf O O O Hf Hf Hf O O O O O O Hf Hf Hf O O Hf O O O O O O Hf O Ho O Ho Ho O U Ho O O O U O O O Ho O O Ho O O O O", "tags": "00010111010101100110000000010110111000000010110111001100010111111011110112222121121122112121222212112222122121122112121222111122211211121111121211111111111111111111111", "positions_angstrom": [[1.98, 3.914, 8.14], [7.871, 2.614, 8.257], [5.545, 5.747, 6.762], [5.156, 7.707, 10.695], [4.013, 0.08, 6.181], [0.05, 3.961, 16.204], [3.352, 3.881, 10.788], [2.275, 5.036, 11.185], [9.98, 6.447, 5.38], [7.458, 6.391, 11.805], [4.756, 4.007, 8.529], [6.664, 1.044, 12.441], [0.583, 4.335, 8.869], [6.708, 9.63, 10.448], [3.424, 7.944, 11.067], [0.914, 9.46, 9.119], [7.845, 2.907, 6.642], [5.697, 2.67, 10.683], [2.203, 10.283, 9.701], [8.814, 4.104, 6.121], [8.344, 1.584, 5.807], [6.611, 7.559, 8.439], [1.002, 4.284, 5.726], [5.262, 9.753, 6.798], [1.362, 9.98, 6.605], [8.335, 0.04, 6.329], [10.143, 5.045, 6.22], [6.979, 2.426, 11.645], [5.351, 8.254, 6.174], [5.848, 6.358, 11.604], [7.4, 3.796, 12.49], [2.798, 0.661, 8.433], [9.563, 5.085, 15.548], [6.892, 9.925, 12.067], [5.028, 6.239, 12.952], [9.176, 7.733, 6.018], [5.084, 4.227, 6.96], [10.095, 8.07, 7.315], [2.203, 3.553, 6.552], [0.196, 9.522, 7.67], [6.27, 3.27, 6.392], [4.989, 9.603, 8.384], [8.395, 5.019, 11.827], [9.394, 0.018, 7.584], [8.273, 2.009, 10.742], [4.817, 3.897, 10.113], [2.123, 1.965, 6.246], [7.107, 8.155, 16.065], [10.219, 7.933, 13.363], [8.561, 4.496, 10.269], [6.756, 10.362, 6.669], [8.835, 9.25, 5.4], [2.875, 6.477, 10.76], [5.867, 9.286, 13.099], [10.26, 2.956, 9.042], [2.582, 0.539, 6.834], [6.294, 7.138, 6.891], [3.199, 8.992, 9.906], [7.734, 7.048, 6.21], [7.604, 7.652, 17.529], [8.392, 9.509, 12.455], [9.252, 9.145, 13.772], [1.405, 9.496, 19.396], [2.045, 4.877, 12.772], [1.976, 0.493, 11.095], [10.331, 5.324, 7.822], [5.607, 5.224, 10.521], [0.916, 4.929, 10.323], [8.739, 3.01, 9.562], [3.092, 8.516, 12.487], [3.7, 4.014, 6.143], [5.883, 8.686, 9.415], [0.394, 10.218, 16.969], [1.772, 7.341, 23.093], [5.269, 0.658, 24.62], [0.021, 0.971, 22.794], [5.268, 3.465, 24.558], [2.874, 2.805, 18.547], [8.772, 2.091, 23.088], [4.845, 9.896, 17.919], [9.672, 5.278, 12.737], [1.769, 0.658, 24.615], [3.409, 3.517, 20.468], [5.23, 1.256, 16.855], [5.273, 8.718, 24.566], [5.272, 7.342, 23.097], [0.31, 7.362, 15.995], [1.78, 7.44, 20.955], [3.522, 10.006, 24.192], [1.647, 4.609, 20.44], [0.023, 10.008, 24.19], [6.611, 9.84, 19.427], [3.521, 0.972, 22.8], [8.772, 5.906, 24.618], [5.266, 5.904, 24.62], [7.025, 8.75, 22.615], [1.219, 8.438, 17.481], [0.021, 6.224, 22.798], [6.944, 2.218, 17.037], [4.88, 8.04, 18.713], [1.77, 5.904, 24.613], [3.521, 6.225, 22.798], [1.768, 3.465, 24.553], [7.02, 6.226, 22.805], [9.504, 10.107, 20.287], [3.514, 3.494, 22.603], [0.018, 4.754, 24.182], [0.256, 1.866, 18.964], [0.021, 8.745, 22.612], [4.988, 2.972, 13.94], [8.075, 0.698, 19.674], [3.517, 4.755, 24.184], [5.27, 2.09, 23.091], [8.606, 7.526, 20.854], [2.269, 2.007, 13.995], [7.022, 10.008, 24.196], [7.105, 4.103, 16.547], [1.77, 2.09, 23.084], [6.737, 7.709, 19.814], [1.774, 8.716, 24.561], [8.77, 3.466, 24.556], [0.016, 3.496, 22.599], [0.125, 3.411, 20.422], [9.454, 0.628, 15.968], [10.429, 8.383, 20.48], [8.367, 8.949, 15.187], [7.019, 3.499, 22.605], [7.021, 0.976, 22.806], [8.773, 8.717, 24.57], [1.477, 4.35, 15.44], [8.365, 0.792, 17.696], [7.019, 4.756, 24.189], [3.105, 3.688, 14.14], [3.478, 7.024, 19.891], [8.673, 2.273, 20.985], [8.776, 0.659, 24.617], [7.155, 3.897, 20.465], [1.897, 2.065, 20.936], [5.308, 2.949, 20.914], [10.293, 7.51, 18.651], [2.326, 6.922, 14.514], [3.53, 8.748, 22.61], [6.954, 5.698, 19.452], [8.772, 7.344, 23.098], [3.806, 0.451, 19.392], [4.4, 8.078, 14.317], [3.647, 10.097, 14.487], [6.088, 4.804, 14.83], [1.943, 0.051, 13.238], [4.052, 4.709, 15.714], [1.975, 0.904, 18.918], [5.42, 0.801, 14.57], [5.235, 7.244, 21.01], [10.218, 10.409, 14.134], [9.12, 4.579, 19.919], [0.545, 6.246, 14.313], [7.071, 2.54, 19.024], [0.329, 4.439, 17.725], [5.864, 9.234, 16.148], [8.924, 5.836, 18.073], [2.981, 9.652, 17.323], [2.512, 6.93, 18.067], [2.723, 4.837, 17.498], [6.463, 6.982, 15.154], [3.982, 5.159, 19.42], [10.148, 2.445, 15.976], [7.56, 1.324, 15.303]]}, "structure_after_r2SCAN": {"cell_angstrom": [10.5, 10.5, 30.0], "elements": "O O O O O Si O Si O O O O Si O Si O Si O Si O O O O Si O Si Si Si O Si O O O Si O Si Si O Si Si O O Si O O Si O Si O O O O O O O Si Si O O O O Si O O O O O O Si O O Si O Hf O O O O Hf Hf O O Hf O O Hf O O Hf O Hf O O O O O Hf O Hf O O O O O O O Hf O O O Hf Hf Hf O O Hf O Hf Hf O O O Hf Hf Hf O O O O O O Hf Hf Hf O O Hf O O O O O O Hf O Ho O Ho Ho O U Ho O O O U O O O Ho O O Ho O O O O", "tags": "00010111010101100110000000010110111000000010110111001100010111111011110112222121121122112121222212112222122121122112121222111122211211121111121211111111111111111111111", "positions_angstrom": [[1.98, 3.914, 8.14], [7.871, 2.614, 8.257], [5.545, 5.747, 6.762], [5.164, 7.687, 10.662], [4.013, 0.08, 6.181], [-0.007, 3.968, 16.041], [3.381, 3.824, 10.775], [2.313, 4.998, 11.13], [9.98, 6.447, 5.38], [7.46, 6.377, 11.794], [4.756, 4.007, 8.529], [6.657, 1.007, 12.383], [0.583, 4.335, 8.869], [6.713, 9.636, 10.386], [3.427, 7.892, 11.012], [0.914, 9.46, 9.119], [7.845, 2.907, 6.642], [5.733, 2.631, 10.632], [2.224, 10.256, 9.688], [8.814, 4.104, 6.121], [8.344, 1.584, 5.807], [6.611, 7.559, 8.439], [1.002, 4.284, 5.726], [5.262, 9.753, 6.798], [1.362, 9.98, 6.605], [8.335, 0.04, 6.329], [10.143, 5.045, 6.22], [6.992, 2.398, 11.625], [5.351, 8.254, 6.174], [5.854, 6.342, 11.57], [7.394, 3.779, 12.461], [2.798, 0.661, 8.433], [9.585, 5.186, 15.426], [6.888, 9.898, 12.005], [4.993, 6.206, 12.885], [9.176, 7.733, 6.018], [5.084, 4.227, 6.96], [10.095, 8.07, 7.315], [2.203, 3.553, 6.552], [0.196, 9.522, 7.67], [6.27, 3.27, 6.392], [4.989, 9.603, 8.384], [8.381, 4.997, 11.792], [9.394, 0.018, 7.584], [8.308, 1.999, 10.742], [4.849, 3.866, 10.103], [2.123, 1.965, 6.246], [7.096, 8.114, 15.896], [10.221, 7.861, 13.12], [8.542, 4.496, 10.229], [6.756, 10.362, 6.669], [8.835, 9.25, 5.4], [2.929, 6.415, 10.666], [5.842, 9.231, 12.988], [10.26, 2.956, 9.042], [2.582, 0.539, 6.834], [6.294, 7.138, 6.891], [3.191, 8.938, 9.851], [7.734, 7.048, 6.21], [7.576, 7.64, 17.369], [8.392, 9.478, 12.338], [9.27, 9.06, 13.622], [1.341, 9.46, 19.136], [2.06, 4.844, 12.707], [2.042, 0.47, 11.081], [10.331, 5.324, 7.822], [5.64, 5.195, 10.499], [0.929, 4.922, 10.311], [8.74, 3.004, 9.558], [3.05, 8.426, 12.432], [3.7, 4.014, 6.143], [5.878, 8.679, 9.399], [0.458, 10.268, 16.747], [1.704, 7.229, 22.782], [5.202, 0.546, 24.309], [-0.046, 0.859, 22.483], [5.201, 3.353, 24.247], [2.806, 2.745, 18.22], [8.705, 1.979, 22.776], [4.839, 9.874, 17.735], [9.694, 5.222, 12.656], [1.702, 0.546, 24.304], [3.361, 3.418, 20.183], [5.235, 1.224, 16.621], [5.206, 8.606, 24.255], [5.205, 7.23, 22.786], [0.287, 7.499, 15.661], [1.708, 7.355, 20.638], [3.455, 9.894, 23.881], [1.598, 4.505, 20.155], [-0.044, 9.896, 23.879], [6.523, 9.806, 19.164], [3.454, 0.86, 22.489], [8.704, 5.793, 24.306], [5.199, 5.792, 24.309], [6.958, 8.638, 22.304], [1.228, 8.42, 17.25], [-0.046, 6.112, 22.487], [6.957, 2.174, 16.782], [4.824, 7.99, 18.442], [1.702, 5.792, 24.302], [3.454, 6.113, 22.486], [1.7, 3.353, 24.242], [6.953, 6.114, 22.494], [9.418, 10.017, 19.997], [3.447, 3.382, 22.292], [-0.049, 4.642, 23.871], [0.182, 1.822, 18.659], [-0.046, 8.633, 22.301], [4.987, 2.932, 13.787], [8.014, 0.64, 19.423], [3.45, 4.643, 23.873], [5.203, 1.978, 22.78], [8.563, 7.408, 20.502], [2.278, 1.917, 13.974], [6.955, 9.896, 23.885], [7.161, 4.06, 16.309], [1.703, 1.978, 22.773], [6.684, 7.654, 19.553], [1.707, 8.604, 24.25], [8.702, 3.354, 24.245], [-0.051, 3.384, 22.288], [0.056, 3.342, 20.135], [9.459, 0.622, 15.765], [10.37, 8.308, 20.193], [8.368, 8.848, 15.007], [6.952, 3.387, 22.294], [6.954, 0.864, 22.495], [8.706, 8.605, 24.258], [1.436, 4.317, 15.294], [8.351, 0.723, 17.451], [6.952, 4.643, 23.878], [3.108, 3.603, 14.044], [3.437, 6.97, 19.644], [8.622, 2.194, 20.687], [8.709, 0.547, 24.306], [7.087, 3.837, 20.199], [1.827, 1.946, 20.603], [5.251, 2.853, 20.588], [10.282, 7.45, 18.338], [2.384, 6.818, 14.469], [3.462, 8.636, 22.299], [6.882, 5.631, 19.165], [8.705, 7.232, 22.787], [3.743, 0.446, 19.145], [4.406, 8.034, 14.246], [3.646, 10.025, 14.374], [6.025, 4.778, 14.709], [1.949, -0.021, 13.191], [4.037, 4.617, 15.601], [1.905, 0.86, 18.608], [5.385, 0.752, 14.43], [5.18, 7.151, 20.716], [10.249, 10.311, 13.983], [9.045, 4.53, 19.711], [0.567, 6.238, 14.154], [7.04, 2.49, 18.747], [0.263, 4.397, 17.57], [5.862, 9.205, 15.948], [8.862, 5.808, 17.945], [2.972, 9.607, 17.097], [2.471, 6.893, 17.799], [2.643, 4.793, 17.326], [6.425, 6.928, 15.023], [3.912, 5.094, 19.172], [10.028, 2.485, 15.74], [7.557, 1.222, 15.066]]}, "notes_on_the_results": {"known_limit": "Where our DFT code holds a lanthanide's 4f shell in the core, it uses pslibrary's PAW files with an added f projector. That projector was set by agreement with VASP, so a repeat in VASP isn't wholly independent. "}, "run_times": ["melt and quench of 2 cells with the learned potential PET-MAD, 64 runs (167 atoms): 2,405 to 5,706 s each on 4 vCPUs (AMD EPYC, Intel Xeon).", "r²SCAN relaxation in our DFT code, 128 runs (167 atoms): 357 to 2,439 s each on 16 vCPUs (AMD EPYC, Intel Xeon).", "HSE06 single point in our DFT code, 4 runs (167 atoms): 671 to 1,507 s each on 16 vCPUs (AMD EPYC, Intel Xeon)."]}